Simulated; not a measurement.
{"formula": "C13H12ClNO", "space_group": "P-1", "property": "band gap", "method": {"name": "HSE06, without phonons or spin–orbit coupling, but for the values that name the coupling", "program": "dft", "known_error": "In our tests on crystals of molecules or rare-gas atoms, HSE06's gap was 2 to 4.6 eV narrower than our G₀W₀'s and 3.8 narrower than one measured band gap, though 0.3 above one edge of absorption."}, "notes": ["HSE06's band edges were sought on its k-mesh, at points where the ground state's bands lie at or near their edges, and where its own levels pointed to a narrower gap. So a place that symmetry doesn't fix is usually taken from those bands, and is only rough.", "Coordinates of k are in the reciprocal axes of the conventional cell."], "values": {"band_gap_eV": 4.39, "gap_type": "indirect, but nearly direct", "valence_top_at": "Γ", "conduction_bottom_at": "zone-boundary point k = (0.5, 0, 0.5)", "least_direct_gap_eV": 4.41, "least_direct_gap_at": "near k = (0.47, 0, −0.21)", "band_gap_with_spin_orbit_eV": 4.39}, "structure": {"cell": {"a": 5.487, "b": 7.69, "c": 12.9, "alpha": 84.05, "beta": 89.05, "gamma": 87.74}, "sites": [["C", "2i", 0.0263, 0.2243, 0.3973], ["C", "2i", 0.0971, 0.7917, 0.8093], ["C", "2i", 0.1175, 0.125, 0.2307], ["C", "2i", 0.1803, 0.1334, 0.3335], ["C", "2i", 0.1893, 0.6948, 0.6402], ["C", "2i", 0.2057, 0.6209, 0.1482], ["C", "2i", 0.2285, 0.6316, 0.2543], ["C", "2i", 0.2505, 0.7017, 0.7439], ["C", "2i", 0.3422, 0.6841, 0.9619], ["C", "2i", 0.3678, 0.7014, 0.0759], ["C", "2i", 0.4148, 0.197, 0.7809], ["C", "2i", 0.4201, 0.7221, 0.2894], ["C", "2i", 0.4427, 0.2048, 0.8878], ["H", "2i", -0.0004, 0.807, 0.9598], ["H", "2i", 0.0584, 0.5482, 0.1205], ["H", "2i", 0.0996, 0.5687, 0.3089], ["H", "2i", 0.2352, 0.0523, 0.1807], ["H", "2i", 0.2323, 0.0127, 0.9342], ["H", "2i", 0.3076, 0.6235, 0.59], ["H", "2i", 0.2637, 0.1272, 0.754], ["H", "2i", 0.2975, 0.5492, 0.951], ["H", "2i", 0.3476, 0.0698, 0.3639], ["H", "2i", 0.4176, 0.635, 0.7721], ["H", "2i", 0.4407, 0.7302, 0.3721], ["H", "2i", 0.5149, 0.7099, 0.9211], ["O", "2i", 0.2866, 0.1251, 0.9588], ["N", "2i", 0.154, 0.8069, 0.9143], ["Cl", "2i", 0.1083, 0.2393, 0.5257]], "relaxed_in": "r²SCAN+rVV10", "starting_structure": "a measured one from the Crystallography Open Database"}, "ground_state": {"method": "r²SCAN+rVV10", "program": "dft", "energy_above_hull_meV_per_atom": 221, "band_gap_eV": 3.57, "magnetic_order": "none"}, "notes_on_the_results": {"notes": ["Spin–orbit coupling doesn't change the gap in r²SCAN on this structure, and so is taken not to change HSE06's.", "The remaining notes are on the crystal's structure and ground state.", "Its volume ends 6% smaller than in the measured structure from which it began. The calculation leaves out thermal and zero-point expansion."]}, "run_times": {"this_property": ["HSE06 single point with band energies (56 atoms, 12 k-points, bands at 10 k-points): 36 s on 16 vCPUs (Intel Xeon).", "r²SCAN single point, 2 runs (56 atoms): 10 s (18 k-points) and 24 s (80 k-points) on 16 vCPUs (Intel Xeon).", "r²SCAN single point with band energies, 3 runs (56 atoms, 18 k-points): from 10 s (bands at 15 k-points) to 38 s (bands at 109 k-points) on 16 vCPUs (Intel Xeon), summing to 65 s.", "r²SCAN+SOC single point with band energies (56 atoms, 18 k-points, with a search for the band edges over many further k-points): 22 s on 16 vCPUs (AMD EPYC).", "Together these used 42 vCPU-minutes.", "Of these, the runs added for a study of the band edges with spin–orbit coupling (methods run: r²SCAN, r²SCAN+SOC) used 32 vCPU-minutes.", "A calculation may also rest on runs that weren't added for it."]}}